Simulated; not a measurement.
{"formula": "RbLiFe2Cl8", "space_group": "C2/m", "property": "band gap", "method": {"name": "HSE06, without phonons or spin–orbit coupling", "program": "dft", "known_error": "In our tests on 44 magnetic insulators of 3d metals, HSE06 missed the measured gap, mostly an edge of absorption, by 0.7 eV on average, and was usually too wide."}, "notes": ["Whether the gap is direct is judged in the zone of the magnetic cell, which is twice as large as the crystal's primitive cell and folds its bands.", "Excitations within a partly filled d shell can absorb light far below this gap.", "The remaining notes are on the crystal's structure and ground state.", "r²SCAN+U+rVV10 can choose the wrong magnetic order, or give one to a crystal that really has none."], "values": {"band_gap_eV": 3.54, "gap_type": "indirect", "least_direct_gap_eV": 3.59, "sizes_of_the_largest_moments_within_atomic_spheres_μB": {"Fe": 3.94, "Cl": 0.15}}, "structure": {"cell": {"a": 10.13, "b": 7.153, "c": 9.167, "beta": 100.13}, "sites": [["Rb", "2a", 0, 0, 0], ["Li", "2c", 0, 0, 0.5], ["Fe", "4i", 0.3985, 0, 0.709], ["Cl", "4i", 0.2467, 0, 0.5063], ["Cl", "4i", 0.3196, 0, 0.9184], ["Cl", "8j", 0.0291, 0.2503, 0.7075]], "relaxed_in": "r²SCAN+U+rVV10 (U = 2.5 eV on Fe)", "starting_structure": "a calculated one from the Alexandria database"}, "ground_state": {"method": "r²SCAN+U+rVV10", "program": "dft", "energy_above_hull_meV_per_atom": 26, "band_gap_eV": 2.64, "magnetic_order": "antiferromagnetic"}, "run_times": {"this_property": ["HSE06 single point with band energies (24 atoms, 12 k-points, bands at 4 k-points, spin-polarised): 49 s on 32 vCPUs (Intel Xeon)."]}}